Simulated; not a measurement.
{"formula": "LaCuGaAl", "space_group": "R3m", "property": "optical response and colour of a metal", "method": {"name": "r²SCAN", "program": "dft", "known_error": "In our tests on 21 metals, its reflectance near 633 nm missed the measured one by 4 percentage points in the median, but by 19 to 28 in copper, TiN and AuAl₂, and in an earlier test by 38 in VN."}, "notes": ["The spectrum is that of independent particles, without local fields or spin–orbit coupling. The free electrons' damping isn't calculated, but taken as 0.1 eV. The transitions between bands are smeared by 0.1 eV, and their lifetimes, which would smooth peaks and dips, are left out.", "A reflectance is a flat surface's at normal incidence, and the colour is that of its mirror reflection in daylight. They and ε are means over polarisations. The film is free-standing and has that mean ε, and the sunlight is AM1.5G. The sphere is far smaller than the wavelength, and a value for a range is a mean over photon energy. The dip is the lowest clear local minimum from 390 to 750 nm, and its place is only rough.", "r²SCAN puts the filled d bands of Cu too high, so any transitions from them begin too low, in a true metal by some tenths of an eV. r²SCAN misplaces the f levels of La, so the transitions from or to them are unreliable.", "The lowest plasmon is taken as the first energy at which ε₁ rises through zero with an ε₂ under 2, or under 5 if that zero is sharp. The strongest peak of energy loss can lie far higher. Over 8 eV ε₁ often grazes zero, so the plasmon can be many eV wide, and another zero could have counted. Its energy hasn't been tested against measurement."], "structure": {"cell": {"a": 4.185, "c": 16.723}, "sites": [["La", "3a", 0, 0, 0], ["Cu", "3a", 0, 0, 0.5005], ["Ga", "3a", 0, 0, 0.2087], ["Al", "3a", 0, 0, 0.7968]], "relaxed_in": "r²SCAN", "starting_structure": "a calculated one from the Alexandria database"}, "values": {"unscreened_plasma_energy_of_free_electrons_eV": 4.28, "least_unscreened_plasma_energy_over_polarisations_eV": 3.1, "polarisation_of_plasmon_and_onset": "across c", "lowest_plasmon_eV": 12.88, "interband_onset_eV": null, "reflectance_percent": {"450 nm": 44, "550 nm": 47, "633 nm": 49, "650 nm": 48}, "permittivity_at_633_nm": {"ε1": 2.6, "ε2": 16}, "dip_in_reflectance": {"wavelength_nm": 740, "reflectance_percent": 44}, "interband_ε2": {"0.5 eV": 47, "0.75 eV": 26, "1 eV": 18, "1.25 eV": 16, "1.5 eV": 12, "2 eV": 15, "3 eV": 13, "5 eV": 8.9}, "colour_CIELAB": {"L*": 74, "a*": 0, "b*": 3, "C*": 3}, "sunlight_absorbed_by_an_opaque_piece_percent": 47, "daylight_through_a_10_nm_film_percent": 31, "width_of_hyperbolic_range_eV": 0.0, "absorption_of_a_small_sphere_in_water_um2_per_um3": {"400 to 700 nm": 16, "700 to 1350 nm": 8.0}, "mean_interband_ε2_from_800_to_2500_nm": 21}, "ground_state": {"method": "r²SCAN", "program": "dft", "energy_above_hull_meV_per_atom": 102, "magnetic_order": "none"}, "notes_on_the_results": {"notes": ["The free electrons' plasma energy is 4.28 eV (4.8 across c and 3.1 along c). The plasmon is given for light polarised across c, where the crystal conducts best. That polarisation's ε₁ first rises through zero at 1.66 eV, but with an ε₂ of 15 that is too damped to count as a plasmon. The lowest zero that is sharp, or has little loss, is the plasmon at 12.88 eV.", "Up to 8 eV, the mean ε₂ of the transitions between bands has local peaks of 16 at 2.0 eV and 14 at 4.4 eV. For light polarised across c, the ε₂ of the transitions between bands is already over 1 at 0.3 eV, the lowest energy that is looked at, so no onset is given. A clear window, in which it stays under 1 just above the plasmon, is looked for only where the plasmon lies under 5 eV.", "At 633 nm, by axis, ε is −0.93 + 18i across c and 9.8 + 12i along c. Depending on the polarisation, it reflects 53% across c and 40% along c, a contrast of 13 points.", "The absorption of a small sphere of it in water has no strong, clear peak between 0.5 and 5 eV, but rises to 61 μm² per μm³ by 5 eV. The sphere's plasmon needs ε₁ near −3.5 and a small ε₂.", "From 3.46 eV to 4.41 eV, ε₁ is negative for one polarisation and positive for another, and that is the widest of several such stretches. But to count as hyperbolic it has to be larger in size than ε₂ in both, and no such range is 0.05 eV wide. Within that stretch it comes nearest at 3.68 eV, where ε is −1.6 + 11i across c and 3.1 + 12i along c."]}, "run_times": {"this_property": ["r²SCAN single point with independent-particle optics (4 atoms, 864 k-points, 61 bands, k·p interpolation between the k-points): 35 s on 4 vCPUs (AMD EPYC)."]}}